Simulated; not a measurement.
{"formula": "TlHSeO3", "space_group": "P-1", "property": "effective masses", "method": {"name": "r²SCAN without spin–orbit coupling or phonons, as the bare bands' conductivity masses, averaged over each edge's carriers at 300 K", "program": "The DFT code and BoltzTraP2 26.3.1", "known_error": "Without spin–orbit coupling, masses in compounds of Tl, Pb, Bi, Po or At can be far off, and in our tests on two lead chalcogenides were about four times the measured ones or more."}, "notes": ["A carrier's mass is the harmonic mean over directions.", "The distance to the next band is the least at one k-point, among the states within 0.1 eV of the edge.", "Spin–orbit coupling on its heavy atoms can change the masses markedly.", "Coordinates of k are in the reciprocal axes of the conventional cell.", "The remaining notes are on the crystal's structure and ground state.", "The gap in r²SCAN is typically 20 to 30% too narrow, by our tests.", "With spin–orbit coupling a gap in r²SCAN is usually too narrow, so it needn't be nearer the real one than the gap without."], "structure": {"cell": {"a": 5.221, "b": 5.946, "c": 6.668, "alpha": 109.4, "beta": 107.46, "gamma": 89.96}, "sites": [["Tl", "2i", 0.1416, 0.3527, 0.274], ["H", "2i", 0.2459, 0.8999, 0.4615], ["Se", "2i", 0.4448, 0.1749, 0.826], ["O", "2i", 0.2444, 0.8625, 0.1986], ["O", "2i", 0.2577, 0.901, 0.6147], ["O", "2i", 0.3392, 0.3853, 0.716]], "relaxed_in": "r²SCAN", "starting_structure": "a calculated one from the Open Quantum Materials Database"}, "values": {"electron_mass_mₑ": 0.7, "electron_masses_by_direction_mₑ": {"at 3° from [011]": 0.52, "at 11° from the normal to the bc plane": 0.78, "at 15° from [01−1]": 0.93}, "electron_density_of_states_mass_mₑ": 1.1, "effective_density_of_conduction_states_at_300_K_per_cm3": 2.9e+19, "conduction_bottom_at": "near k = (0.54, 0.13, −0.22)", "distance_to_the_next_conduction_band_eV": 0.53, "hole_mass_mₑ": 1.8, "hole_masses_by_direction_mₑ": {"at 7° from c": 0.93, "at 21° from [111]": 2.4, "at 19° from [1−10]": 4.5}, "hole_density_of_states_mass_mₑ": 2.5, "effective_density_of_valence_states_at_300_K_per_cm3": 9.8e+19, "valence_top_at": "zone-boundary point k = (0.5, −0.5, 0)", "distance_to_the_next_valence_band_eV": 0.54}, "ground_state": {"method": "r²SCAN", "program": "dft", "energy_above_hull_meV_per_atom": 0, "magnetic_order": "none"}, "run_times": {"this_property": ["r²SCAN single point with band energies, 5 runs (12 atoms, 60 k-points): from 7 s (bands at 249 k-points) to 15 s (bands at 296 k-points) on 16 vCPUs, summing to 51 s.", "r²SCAN single point with band energies (12 atoms, 60 k-points, bands at 1 k-point): 11 s on 4 vCPUs (Intel Xeon).", "BoltzTraP2, band interpolation and Boltzmann transport (12 atoms, 3 bands, 653 irreducible k-points): 8 s on 4 vCPUs (AMD EPYC).", "Together these used 15 vCPU-minutes."]}}